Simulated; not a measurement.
{"formula": "Cs2KCuCl6", "space_group": "Fm-3m", "property": "effective masses", "method": {"name": "r²SCAN+rVV10 without spin–orbit coupling or phonons, as the bare bands' conductivity masses, averaged over each edge's carriers at 300 K", "program": "The DFT code and BoltzTraP2 26.3.1"}, "notes": ["The distance to the next band is the least at one k-point, among the states within 0.1 eV of the edge.", "The masses are averaged over magnetic domains.", "Spin–orbit coupling splits a degenerate valence top, and in our tests on nine cubic crystals made the holes' density-of-states mass 1.8 times lighter.", "The moments are held in their order, which a real crystal may have lost at 300 K. Another order, even of nearly the same energy, can halve or double a heavy mass.", "The remaining notes are on the crystal's structure and ground state.", "Without a U, the gap in r²SCAN+rVV10 of a compound with moments on an open d shell can be several times too narrow.", "r²SCAN+rVV10 can choose the wrong magnetic order, or give one to a crystal that really has none."], "caution": "Some of these results are doubtful; see the notes after them.", "structure": {"cell": {"a": 10.535}, "sites": [["Cs", "8c", 0.25, 0.25, 0.25], ["K", "4a", 0, 0, 0], ["Cu", "4b", 0.5, 0.5, 0.5], ["Cl", "24e", 0.2779, 0, 0]], "relaxed_in": "r²SCAN+rVV10", "starting_structure": "a calculated one from the Alexandria database"}, "values": {"electron_mass_mₑ": 7.9, "electron_density_of_states_mass_mₑ": 8.4, "effective_density_of_conduction_states_at_300_K_per_cm3": 6.1e+20, "distance_to_the_next_conduction_band_of_its_spin_eV": 0.0, "hole_mass_mₑ": 4.3, "hole_density_of_states_mass_mₑ": 12, "effective_density_of_valence_states_at_300_K_per_cm3": 9.9e+20, "distance_to_the_next_valence_band_of_its_spin_eV": 0.0}, "ground_state": {"method": "r²SCAN+rVV10", "program": "dft", "energy_above_hull_meV_per_atom": 21, "magnetic_order": "antiferromagnetic"}, "notes_on_the_results": {"notes": ["Three bands of one spin meet at the valence top, to within 5 meV.", "The gap of these bands, 0.94 eV, is well under HSE06's, 1.89, but HSE06 can overstate the gaps of such compounds, so either may be the nearer.", "The magnetic cell is twice as large as the crystal's primitive cell. That folds the bands, so the next band can be the same one, brought from another wavevector."], "on_the_method": {"known_error": "We have no test on magnets or on bands as narrow as its electrons' and holes', whose masses depend strongly on the functional, and whose real carriers often hop as small polarons."}}, "run_times": {"this_property": ["r²SCAN+rVV10 single point with band energies, 5 runs (20 atoms, 64 k-points, spin-polarised): from 20 s (bands at 16 k-points) to 3.3 min (bands at 320 k-points) on 16 vCPUs (Intel Xeon), summing to 9.2 min.", "BoltzTraP2, band interpolation and Boltzmann transport (20 atoms, 26 bands, 295 irreducible k-points): 7 s on 4 vCPUs (AMD EPYC).", "Together these used 2.5 vCPU-hours."]}}